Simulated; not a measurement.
{"formula": "NaInGe2Cl6", "space_group": "C2/c", "property": "orbital make-up of the electronic states", "method": {"name": "r²SCAN+rVV10, with Löwdin's projections of the states", "program": "our DFT code", "known_error": "In our tests on 61 crystals, our DFT code and VASP agreed within 0.05 eV on a centre and 1 point on a share nine times in ten, but another choice of orbitals often changes a share by 10 to 60% of itself, and typically moves a centre by 0.1 eV, or by 0.3 for an early metal's d and 0.7 for a metal's p."}, "notes": ["Our DFT code projects the states on free atoms' orbitals, made orthogonal by Löwdin's method, and our own script averages over energy, so counts and shares are approximate.", "A shell's centre is the mean energy of the middle 80% of its filled states, over all its element's atoms, and its marks are the means around their 10% and 90% points. Its count includes its share of the bonds, so a formally empty shell has one too.", "Energies are from the valence-band top, and states are counted down to −17 eV. A shell may have gaps between its marks, so its centre is a mean and needn't be a level. Weight in a distant band can pull a mark far out, and the centre too.", "The shares of the highest filled and the lowest empty state are means over any states that are degenerate with them. Those within 0.3 eV can differ, since a flatter band nearby can outweigh that state.", "The rest of the states lies in shells that aren't named, such as most elements' outer s, or in no orbital, as between the atoms. Most metals' empty p shells aren't projected on, so their neighbours' counts and shares take in part of that weight.", "These states are calculated without spin–orbit coupling, which would split In 5p.", "The remaining notes are on the crystal's structure and ground state.", "The gap of a halide in r²SCAN+rVV10 is typically 25 to 35% too narrow, by our tests."], "values": {"filled_shells": {"In 5s": {"electrons_per_atom": 2.0, "centre_eV": -1.84, "lower_mark_eV": -4.3, "upper_mark_eV": -0.2}, "In 5p": {"electrons_per_atom": 0.7, "centre_eV": null, "lower_mark_eV": null, "upper_mark_eV": -2.0}, "Ge 4s": {"electrons_per_atom": 1.8, "centre_eV": -5.55, "lower_mark_eV": -10.9, "upper_mark_eV": -0.6}, "Ge 4p": {"electrons_per_atom": 1.7, "centre_eV": null, "lower_mark_eV": null, "upper_mark_eV": -0.7}, "Cl 3p": {"electrons_per_atom": 5.4, "centre_eV": -2.61, "lower_mark_eV": -4.6, "upper_mark_eV": -1.2}}, "shares_within_0.3_eV_of_the_valence_band_top_percent": {"Cl 3p": 49, "In 5s": 36, "Ge 4s": 8, "Ge 4p": 5, "the rest": 1}, "shares_within_0.3_eV_of_the_conduction_band_bottom_percent": {"Ge 4p": 52, "In 5p": 23, "Cl 3p": 13, "Ge 4s": 1, "the rest": 12}, "shares_of_the_highest_filled_state_percent": {"Cl 3p": 51, "In 5s": 31, "Ge 4s": 11, "Ge 4p": 6, "the rest": 1}, "shares_of_the_lowest_empty_state_percent": {"Ge 4p": 61, "Cl 3p": 14, "In 5p": 11, "the rest": 14}}, "structure": {"cell": {"a": 14.359, "b": 9.048, "c": 11.071, "beta": 128.71}, "sites": [["Na", "4e", 0, 0.1902, 0.25], ["In", "4e", 0, 0.6907, 0.25], ["Ge", "8f", 0.1978, 0.0342, 0.1441], ["Cl", "8f", 0.0871, 0.1846, 0.5594], ["Cl", "8f", 0.1189, 0.4141, 0.2109], ["Cl", "8f", 0.1806, 0.043, 0.9146]], "relaxed_in": "r²SCAN+rVV10", "starting_structure": "a calculated one from the Alexandria database"}, "ground_state": {"method": "r²SCAN+rVV10", "program": "our DFT code", "energy_above_hull_meV_per_atom": 129, "magnetic_order": "none"}, "notes_on_the_results": {"notes": ["Part of In 5p lies far down, among the s bands, which pull its lower mark down to −15.2 eV, and can pull its centre too, which comes out at −5.12 eV, so neither is given as a value.", "Part of Ge 4p lies far down, among the s bands, which pull its lower mark down to −15.0 eV, and can pull its centre too, which comes out at −4.54 eV, so neither is given as a value."]}, "run_times": {"this_property": ["Our DFT code, r²SCAN+rVV10 single point with density of states (20 atoms, 4×4×4 k-mesh, 8×8×8 k-mesh for the density of states): 94 s on 16 vCPUs (Intel Xeon)."]}}